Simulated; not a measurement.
{"formula": "LaY2N3", "space_group": "C2/m", "property": "point defect", "of": {"defect": "Y vacancy", "site": ["Y", "2a", 0, 0, 0]}, "method": {"name": "r²SCAN supercell at one k-point, searched from several starting structures in PBEsol, corrected for its size, and set against HSE06's band edges", "program": "VASP 6.6.1, with our DFT code for the band edges and the permittivity, and pydefect 0.10.1 for the correction"}, "notes": ["At a charge of −1 or above, the vacancy's holes can bond the anions around it in many ways. So further starting structures brought those anions together, or moved one towards the empty site. The most promising new structures, if any, were also relaxed in r²SCAN, and count where it finds them clearly lower. A still lower one isn't ruled out. Much of the conduction-band bottom lies on La, whose 4f levels r²SCAN misplaces, so the defect's levels are less sure than usual.", "Only the nearest neighbours are listed, so longer bonds may be left out."], "caution": "Some of these results are doubtful; see the notes after them.", "values": {"stable_charges": null, "transition_levels": null, "formation_energy_with_fermi_level_at_valence_band_top_eV": null, "formation_energy_with_fermi_level_in_mid_gap_eV": null}, "structure": {"cell": {"a": 6.165, "b": 10.684, "c": 6.171, "beta": 109.42}, "sites": [["La", "4g", 0, 0.3328, 0], ["Y", "2a", 0, 0, 0], ["Y", "2d", 0, 0.5, 0.5], ["Y", "4h", 0, 0.1636, 0.5], ["N", "4i", 0.2358, 0, 0.7407], ["N", "8j", 0.2478, 0.161, 0.2603]], "relaxed_in": "r²SCAN", "starting_structure": "a calculated one from the Alexandria database"}, "ground_state": {"method": "r²SCAN", "program": "our DFT code", "energy_above_hull_meV_per_atom": 50, "magnetic_order": "none"}, "notes_on_the_results": {"notes": ["By its imaginary polar vibration the perfect crystal would distort at 0 K, and these numbers are for the undistorted form.", "Charges from +3 to −3 were calculated, in a supercell of 60 atoms whose images lie 10.1 Å apart. There, at one mean-value k-point, away from Γ, VASP relaxed 49 defect structures with PBEsol, and then, with r²SCAN, the best at each charge that the defect held. A relaxation stops, often at its first step in the second functional, once it is predicted to gain under 4 meV more in the first or 8 meV in the second, and that gain is counted. One that runs out of steps may have up to 50 meV left. The size correction (after Kumagai and Oba) uses a static permittivity taken as over 200. In our DFT code's perturbation theory with r²SCAN a polar vibration is imaginary, at 69i cm⁻¹, so the crystal has no static permittivity of its own, and that vibration is taken as real and very soft. Of three sites it is on the one that is lowest at a charge of −3, by 0.84 and 0.91 eV in PBEsol. Its other charges were started only there, and on another site its levels may differ.", "The band edges are HSE06's, by our DFT code, 1.1 eV apart. Aligned by the mean electrostatic potential, HSE06's valence-band top lies 0.45 eV below r²SCAN's, and its conduction-band bottom level with r²SCAN's, whose gap is 0.62 eV with the supercell's settings. Unless it is said below, a deep level stays put while those edges move, so its depth changes by that edge's shift.", "The defect's levels aren't settled, since the perfect crystal itself gains by the distortion that the defect sets off.", "What follows is what came out all the same, and none of it is settled. Started from the distortion around one of the defect's states, the perfect supercell falls by 0.29 eV in PBEsol, and each state's energy may hold a gain of that kind. As the Fermi level rises through the gap, the defect's charge goes from +3 to −3. (+3/−3) isn't settled: at a charge of −2, its hole might trap itself in so polar a crystal, and no distortion that would trap it was calculated. Whatever that state's energy, the charges −1 and −3 cross 0.16 eV above the valence-band top and 0.91 eV below the conduction-band bottom. The charge of +3 may not be stable at all, since the state at a charge of −2 may lie lower.", "At a charge of −3, its 6 nearest N (at first 2.50 Å away) move about 0.3 Å outwards. At a charge of +3, one N atom nearby moves 2.0 Å, and then has 2 N at 1.33 Å.", "Formation energy, not settled: 3.79 eV with the Fermi level in mid-gap (2.18 eV at the valence-band top and 3.19 eV at the conduction-band bottom), under the conditions of growth that favour the defect most, with a chemical potential, counted from the element at 0 K, of −2.89 eV for Y, in equilibrium with N₂ gas at 1000 K and 1 bar and solid YN from the Materials Project. Under the conditions that favour it least, it costs 1.86 eV more. These energies put the crystal 50 meV per atom above its competing phases of other formulas, so it is taken as level with them, which narrows the chemical potentials' range or fixes them.", "At a charge of +2 the defect can capture a hole from the valence-band top, which frees 0.90 eV. Its luminescence isn't settled, since its levels aren't, so these numbers are only for information. The atoms then move, by 7.2 amu^½ Å in mass-weighted distance, and give 0.70 eV to phonons, so the emission peaks at 0.21 eV. By the forces that set off that motion, the phonons' mean energy is 33 meV, and so the Huang–Rhys factor is 21. That makes the band 0.36 eV wide at half its height in the cold, and 0.48 eV at 300 K. The two states' parabolas cross 0.02 eV up, which is the classical barrier to capture without light. Any error in HSE06's gap passes into these energies. This capture is at the level (+3/+2), 0.90 eV above the valence-band top and 0.16 eV below the conduction-band bottom. That isn't among the levels above, since the state at a charge of +2 misses being stable by 0.20 eV where it comes nearest. In that state, with one unpaired electron and 64% of the atoms' spin on two N, one N atom nearby moves 2.6 Å, into the empty site, and then has 1 N at 1.22 Å.", "These further numbers aren't settled. By r²SCAN's own states, at +3, +2, +1, 0, −1, −2 and −3, (−2/−3) lies 0.05 eV inside the valence band, and (+3/−3) lies 0.37 eV below the conduction-band bottom. A carrier in a wide orbital is counted from its band edge there, and moves with it from r²SCAN to HSE06. The energy of so spread a hole depends on the cell. At its one k-point, the perfect crystal's highest filled level lies 0.28 eV below the valence-band top.", "The remaining notes are on the crystal's structure and ground state.", "At its size, the gap in r²SCAN is typically 20 to 40% too narrow, by our tests, and can be under half the real one."], "on_the_method": {"known_error": "This sort of defect wasn't checked systematically, but donors' levels deeper than 0.1 eV were 0.4 eV from measured ones on average, and anion vacancies' 0.6 eV; formation energies were 0.5 eV off for Schottky and Frenkel pairs, nearly all in halides, and a like calculation of neutral oxygen vacancies was 0.8 eV off."}}, "run_times": {"this_property": ["Our DFT code, r²SCAN single point (12 atoms, 60 k-points): 7 s on 4 vCPUs (AMD EPYC).", "Our DFT code, HSE06 single point with band energies (12 atoms, 100 k-points, bands at 2 k-points): 2.4 min on 16 vCPUs (AMD EPYC).", "Our DFT code, r²SCAN single point with band energies (12 atoms, 5×5×5 k-mesh, bands at 4 k-points): 12 s on 4 vCPUs (AMD EPYC).", "Our DFT code, r²SCAN DFPT Γ-point phonons, permittivity and Born charges with their ground state (12 atoms, 6×6×6 k-mesh, further k-points of its own for the field's response): 2.5 min on 16 vCPUs (AMD EPYC).", "pydefect, finite-size charge corrections, 58 runs: 2 to 3 s each on 4 vCPUs, summing to 2.1 min.", "Its runs, timed or not, include those on the perfect crystal, and any on an element, but not those behind its hull of competing phases."]}}